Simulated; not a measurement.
{"formula": "Pb2(VO)3(SeO3)5", "space_group": "Pnma", "property": "relaxed structure and ground state", "method": {"name": "LAK", "program": "VASP 6.6.1", "in_general": "The crystal is relaxed with density functional theory in VASP, a plane-wave PAW code, using LAK, a meta-GGA functional, with spin. DFT starts from a learned potential's guess (PET-MAD or PET-OMat) where that lies near the starting structure, and from the starting structure too where the guess goes far. A few collinear magnetic orders are tried wherever a moment survives, and the relaxation keeps the starting symmetry unless such an order lowers it. All this is at 0 K, for perfectly ordered crystals, without zero-point energy, spin–orbit coupling, a Hubbard U or long-range dispersion forces. VASP gives the energies, forces and stresses, and our own optimiser moves the atoms and the cell, with the stress corrected for the finite cutoff.", "caveats": ["Spin–orbit coupling, which is left out, may narrow this gap. In our tests on 186 insulators with lead, pooled over methods from PBE and r²SCAN to hybrids and G₀W₀, it took 0.3 eV off the gap in the median, and up to 1.4."]}, "values": {"volume_Å3_per_atom": 15.11, "density_g_per_cm3": 4.91, "formation_energy_eV_per_atom": -1.569, "band_gap_eV": 2.03, "least_direct_gap_eV": 2.03, "magnetic_order": "antiferromagnetic", "net_spin_moment_μB_per_formula_unit": 0.0, "largest_atomic_spin_moment_μB": 0.73}, "structure": {"cell": {"a": 17.145, "b": 10.834, "c": 9.109}, "sites": [["Pb", "4c", 0.192, 0.25, 0.1311], ["Pb", "4c", 0.283, 0.25, 0.6503], ["V", "4c", 0.4777, 0.25, 0.5189], ["V", "8d", 0.1566, 0.5078, 0.4771], ["Se", "4c", 0.0613, 0.25, 0.6049], ["Se", "8d", 0.0452, 0.0194, 0.1875], ["Se", "8d", 0.1864, 0.521, 0.8332], ["O", "4c", 0.0411, 0.25, 0.7841], ["O", "4c", 0.4254, 0.25, 0.3716], ["O", "8d", 0.0567, 0.1174, 0.0397], ["O", "8d", 0.0859, 0.6041, 0.4685], ["O", "8d", 0.0884, 0.6118, 0.1196], ["O", "8d", 0.12, 0.0821, 0.2887], ["O", "8d", 0.1289, 0.1308, 0.6067], ["O", "8d", 0.2147, 0.563, 0.6576], ["O", "8d", 0.2429, 0.6232, 0.9252], ["O", "8d", 0.2496, 0.6005, 0.3711]], "relaxed_in": "LAK", "starting_structure": "a measured one from the Crystallography Open Database", "before_relaxation": {"space_group": "Pnma", "cell": {"a": 17.013, "b": 10.71, "c": 9.059}, "sites": [["Pb", "4c", 0.1918, 0.25, 0.1327], ["Pb", "4c", 0.2823, 0.25, 0.644], ["V", "4c", 0.4787, 0.25, 0.5202], ["V", "8d", 0.1573, 0.5075, 0.4729], ["Se", "4c", 0.0622, 0.25, 0.6052], ["Se", "8d", 0.0455, 0.0188, 0.1835], ["Se", "8d", 0.1869, 0.519, 0.8268], ["O", "4c", 0.0421, 0.25, 0.7823], ["O", "4c", 0.4294, 0.25, 0.3704], ["O", "8d", 0.058, 0.1164, 0.0352], ["O", "8d", 0.0869, 0.605, 0.4687], ["O", "8d", 0.0887, 0.6137, 0.1181], ["O", "8d", 0.1191, 0.0821, 0.2867], ["O", "8d", 0.1292, 0.1309, 0.6037], ["O", "8d", 0.2156, 0.5633, 0.6531], ["O", "8d", 0.2422, 0.6227, 0.9207], ["O", "8d", 0.2488, 0.6019, 0.3646]]}}, "measured": ["The calculation began from the structure of COD 4315914 (Li et al., Inorganic Chemistry, 2010, doi:10.1021/ic100462r)."], "notes_on_the_results": {"notes": ["Relaxed Pb₂(VO)₃(SeO₃)₅: space group Pnma, 112 atoms in the primitive cell, 15.11 Å³ per atom, 4.91 g/cm³", "Neighbours: Pb1 has 8 O at 2.59 to 3.04 Å [2 more O at 3.21 Å]. Pb2 has 8 O at 2.51 to 2.97 Å [3 more O at 3.52 to 3.59 Å]. V1 and V2 have 6 O (1 at 1.60 to 1.61 and 5 at 1.97 to 2.28 Å) [VO₆ octahedron, uneven bonds, angles 68 to 110°]. Se1, Se2 and Se3 have 3 O at 1.67 to 1.75 Å [SeO₃ trigonal pyramid]. O1 has 1 Se at 1.67 Å and 1 V at 2.10 Å (Se–O–V 161°). O2 and O4 have 1 V at 1.60 to 1.61 Å. O3, O5, O6 and O8 have 1 Se at 1.72 to 1.73 Å, 1 V at 2.01 to 2.09 Å (Se–O–V 119 to 124°) and 1 Pb at 2.59 to 2.85 Å. O7 has 1 Se at 1.74 Å, 1 V at 1.97 Å (Se–O–V 136°) and 1 Pb at 2.97 Å. O9 has 1 Se at 1.69 Å, 1 V at 2.28 Å and 1 Pb at 2.51 Å. O10 has 1 Se at 1.75 Å, 1 V at 2.12 Å (Se–O–V 102°) and 2 Pb at 2.64 and 3.04 Å. The shortest Pb–V distance is 3.55 Å.", "Formation energy: −1.569 eV per atom, from fcc Pb (space group Fm-3m), bcc V (space group Im-3m, antiferromagnetic in LAK, unlike the real metal), trigonal Se (space group P3_121) and O₂ molecules.", "Magnetism: antiferromagnetic, with no net moment. Spins are parallel out to 5.25 Å, and opposed in all of the V2–V2 pairs at 5.39 Å and in all of the V1–V2 pairs at 5.44 Å. The moments within atomic spheres, whose radii are about 0.4 of each atom's shortest bond and so grow with it, are V1 ±0.73, V2 ±0.72, O2 ±0.13, O4 ±0.13 μB. A doubled cell would be over our limit of 80 atoms, so spins that are one cell apart were parallel in every start.", "This is the lowest state found from seven collinear starts. On the structure relaxed from parallel spins, rougher runs with fewer k-points give the states these energies in meV per V, by the share of pairs that are opposed: this order (all of V2–V2 at 5.39 Å, all of V1–V2 at 5.44 Å and 2/3 of V2–V2 at 5.58 Å), −0.8; all of V2–V2 at 5.39 Å, all of V1–V2 at 5.44 Å and none of V2–V2 at 5.58 Å, −0.5; all of V2–V2 at 5.39 Å, none of V1–V2 at 5.44 Å and 2/3 of V2–V2 at 5.58 Å, −0.3; parallel, 0. With each relaxed and with the full k-points, this state lies 0.8 meV per V below parallel spins. The list leaves out further states, from −0.1 up.", "Band gap (LAK): 2.03 eV, direct, at the zone-boundary point k = (0, 0.5, 0). The valence bands are as high at the zone-boundary point k = (0, 0.5, 0.5), to within 0.01 eV. The conduction bands are as low at Γ, to within 0.01 eV. Spin–orbit coupling, which is left out, may narrow this gap. In our tests on 186 insulators with lead, pooled over methods from PBE and r²SCAN to hybrids and G₀W₀, it took 0.3 eV off the gap in the median, and up to 1.4. Here k is in the reciprocal axes of the conventional cell."]}, "run_times": {"this_calculation": ["The learned potential PET-OMat, first guess at the structure, which DFT may not use (112 atoms): 21 s on 4 vCPUs (AMD EPYC).", "VASP, LAK single point, 8 runs (112 atoms, 4 k-points, light settings): from 56 min to 91 min (both of those: spin-polarised) on 16 vCPUs, summing to 9.5 h.", "The learned potential PET-OMat, finite-difference Hessian to precondition DFT's relaxation, 5 runs (112 atoms): 33 to 59 s each on 4 vCPUs (AMD EPYC), summing to 3.6 min.", "VASP, LAK relaxation, 5 runs (112 atoms, spin-polarised): from 3.4 h (4 k-points, 6 steps) to 9.0 h (18 k-points, 3 steps) on 32 vCPUs, summing to 27 h.", "VASP, LAK single point with band energies (112 atoms, 18 k-points, bands at 63 k-points, spin-polarised): 9.6 h on 32 vCPUs (AMD EPYC).", "Together these used 1327 vCPU-hours."]}}